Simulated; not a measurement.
{"formula": "MgGa2Se2S2", "space_group": "R-3m", "property": "point defect", "of": {"defect": "Al on Mg's site"}, "method": {"name": "HSE06 supercell at one k-point, with the atoms held where r²SCAN+rVV10 left them after a search in PBEsol, and corrected for its size", "program": "VASP 6.6.1, with our DFT code for the band gap and the permittivities, and pydefect 0.10.1 for the correction"}, "notes": ["Charges from +1 to −1 were calculated, in a supercell of 49 atoms whose images lie 10.1 Å apart. There, at one mean-value k-point, away from Γ, VASP relaxed eleven defect structures with PBEsol, and then, with r²SCAN+rVV10, the best at each charge that the defect held. A relaxation stops, often at its first step in the second functional, once it is predicted to gain under 4 meV more in the first or 8 meV in the second, and that gain is counted. One that runs out of steps may have up to 50 meV left. The size correction (after Kumagai and Oba) uses a static permittivity of 6.6 to 10.4 by axis.", "Only the nearest neighbours are listed, so longer bonds may be left out.", "A shallow level's depth isn't the hybrid's own, since the model takes its mass and permittivity from the study in r²SCAN.", "The remaining notes are on the crystal's structure and ground state.", "The gap in r²SCAN+rVV10 is typically 20 to 30% too narrow, by our tests."], "caution": "Some of these results are doubtful; see the notes after them.", "values": {"host_band_gap_eV": 2.38, "stable_charges": [1, 0], "transition_levels": [{"charges": "+1/0", "above_valence_band_eV": 2.35, "below_conduction_band_eV": 0.03, "kind": "shallow donor"}]}, "structure": {"cell": {"a": 3.806, "c": 37.604}, "sites": [["Mg", "3a", 0, 0, 0], ["Ga", "6c", 0, 0, 0.2401], ["Se", "6c", 0, 0, 0.1227], ["S", "6c", 0, 0, 0.2982]], "relaxed_in": "r²SCAN+rVV10", "starting_structure": "a calculated one, made by putting other elements into a structure from the Materials Project or the Crystallography Open Database and relaxing it with the learned potential PET-OMat"}, "ground_state": {"method": "r²SCAN+rVV10", "program": "our DFT code", "energy_above_hull_meV_per_atom": 0, "magnetic_order": "none"}, "notes_on_the_results": {"notes": ["VASP then ran HSE06 on two of the defect's structures and on the perfect cell, with the atoms held. Those are the states that were stable in r²SCAN or might become so, and the hybrid hasn't tested any other charge. The valence-band top is the perfect cell's highest level, moved by r²SCAN's step from its k-point to the true top, and the gap of 2.4 eV is HSE06's by our DFT code.", "As the Fermi level rises through the gap, the defect's charge goes from +1 to 0. (+1/0) is shallow: no deeper state of its electron was found, and a hydrogen-like model with a calculated band mass of 0.18 free-electron masses binds it by roughly 0.031 eV. No negative state was found to be stable in the gap.", "Counting from the valence-band top, the study from r²SCAN+rVV10's energies, in the same gap, has (+1/0) shallow, about 0.031 eV from the conduction-band bottom by a hydrogen-like model.", "At a charge of +1, it has 6 S at 2.44 Å, where Mg had 6 S at 2.56 Å.", "In HSE06 some of the charge is in a band at a charge of 0, so that state is left out.", "At a charge of −1 the extra electrons spread widely from each of the search's usual starting structures that settled in PBEsol, whose conduction band lies too low. So four distorted starting structures were relaxed again at a k-point where that band lies 0.33 eV higher. The lowest structure that kept those electrons localised was relaxed in r²SCAN+rVV10 at the usual k-point, and kept them there too.", "These further numbers aren't settled. A state at a charge of 0 isn't counted, since some of the charge is in a band. If it is counted, then by HSE06's own states, at +1 and 0, (+1/0) lies 0.40 eV inside the conduction band. The energy of so spread an electron depends on the cell. At its one k-point, the perfect crystal's lowest empty level lies 0.68 eV above the conduction-band bottom, and the electron gains up to 0.12 eV by exchange with itself."], "on_the_method": {"known_error": "Twenty donors' levels were 0.13 eV from measured ones on average, but the eight deeper than 0.1 eV were 0.3 off and the worst 1.2."}}, "run_times": {"this_property": ["Our DFT code, r²SCAN single point, 2 runs (7 atoms): 6 s (100 k-points) and 8 s (256 k-points) on 4 vCPUs (AMD EPYC).", "Our DFT code, r²SCAN single point with band energies, 2 runs (7 atoms, 100 k-points): 6 s (bands at 3 k-points) and 10 s (bands at 59 k-points) on 4 vCPUs (AMD EPYC).", "Our DFT code, HSE06 single point with band energies (7 atoms, 100 k-points, bands at 2 k-points): 6.7 min on 16 vCPUs (AMD EPYC).", "Our DFT code, r²SCAN single point with band energies (7 atoms, 128 k-points, bands at 4 k-points): 10 s on 4 vCPUs (Intel Xeon).", "Our DFT code, r²SCAN DFPT Γ-point phonons, permittivity and Born charges with their ground state (7 atoms, 98 k-points, further k-points of its own for the field's response): 14 s on 16 vCPUs (AMD EPYC).", "pydefect, finite-size charge corrections, 18 runs: 2 to 3 s each on 4 vCPUs (AMD EPYC), summing to 39 s.", "Its runs, timed or not, include those on the perfect crystal, and the semilocal search for the defect's structures."]}}